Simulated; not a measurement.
{"material": "amorphous Sn₃₈Ga₃₃Zn₂₉ oxide", "family": "amorphous oxide semiconductors", "design": {"base": "Ga", "second": "Sn", "second_percent": 38, "third": "Zn", "third_percent": 29, "fourth": null, "fourth_percent": 0}, "nominal_atomic_percent": {"Ga": 12.97, "O": 60.71, "Sn": 14.93, "Zn": 11.39}, "method": "One cell of this glass, which learned potentials quenched from the melt and DFT then relaxed. One cell's values scatter about the glass's. Springs kept the hot anions from pairing. So fast a quench leaves more disorder than a real glass has, and the composition may really crystallise or unmix. VASP then calculated the cells in r²SCAN+rVV10 at one k-point, without spin. A cell counts as relaxed if no force is over 0.15 eV/Å. A learned potential proposes how the ions follow a strain or a field, and directions in which it slides are pinned. That can leave one cell's modulus a fifth too high. The moduli are Voigt's averages, an upper bound. Neighbours are counted within 1.32 times the cation's usual distance to its three nearest anions, and their means are over the cations. The mean bond length averages each kind of bond's median. The formation energy is from the elements' crystals and molecules, whose runs had their own cutoff and k-meshes, with no correction. The electrons' responses are plain r²SCAN's. ε∞ is from our DFT code, by perturbation theory on a 3×3×3 mesh, with the cells as VASP had relaxed them. The ions' part of κ is VASP's, with Born charges from a finite field at one k-point. The spectrum is VASP's, of independent electrons on a 3×3×3 mesh, with the empty bands raised by HSE06's shift. Tauc's line is fitted where α is 30,000 to 200,000 per cm, and no gap is given where it ends well below the cells' lowest transitions. The index is at 633 nm, from our DFT code's ε∞, with that spectrum's dispersion.", "check_against_measurements": {"summary": "Against measurements on dense films and bulk glasses of oxides and oxynitrides, this method's mean error, and its root-mean-square error in a change, were: density 1% low and 5% (45 cases); Young's modulus 18% low and 21% (29 cases); index 1% high and 3% (34 cases); dielectric constant κ 3% low and 37% (76 cases); Tauc gap 13% low and 23% (31 cases, and 1 with no value). Over amorphous materials of all sorts, they were 1% high and 2% for 50 bond lengths, and 1% high and 13% for 53 coordination numbers. No formation energy or thermal conductivity was compared. Those cases had ε∞ from VASP's finite field at one k-point, so the index and κ with our DFT code's ε∞ haven't been compared with measurements.", "properties": {"density": {"bar": "met", "least_change_taken_as_resolved": "12%"}, "Young's modulus": {"bar": "missed, with an error in a change of 21% (23% among films), against a bar of 11% and 64% for predicting no change", "least_change_taken_as_resolved": "26%"}, "refractive index": {"bar": "missed, with an error in a change of 4.1% among films, against a bar of 3.5% and 19% for predicting no change", "least_change_taken_as_resolved": "7%"}, "dielectric constant κ": {"bar": "missed, with an error in a change of 37% (45% among films), against a bar of 15% and 90% for predicting no change", "least_change_taken_as_resolved": "57%"}, "mean bond length": {"bar": "missed, with an error in a change of 2.7% among films, against a bar of 2% and 22% for predicting no change", "least_change_taken_as_resolved": "4%"}, "mean coordination number": {"bar": "missed, with an error in a change of 13% (15% among films), against a bar of 10% and 69% for predicting no change", "least_change_taken_as_resolved": "17%"}}}, "atoms_in_the_cell": {"Ga": 14, "O": 63, "Sn": 15, "Zn": 12}, "density_g_per_cm3": 5.923, "youngs_modulus_gpa": 121.91, "mean_coordination": 5.098, "mean_bond_length_angstrom": 2.01, "formation_energy_ev_per_atom": -1.789, "static_dielectric_constant": 13.296, "refractive_index": 2.028, "bulk_modulus_gpa": 104.577, "shear_modulus_gpa": 46.683, "electronic_dielectric_constant": 3.956, "hse06_gap_between_levels_at_gamma_ev": 2.882, "failures": [], "structure_from_the_learned_potential": {"cubic_cell_side_angstrom": 10.873, "positions_angstrom": {"Ga": [[10.362, 9.96, 4.962], [0.621, 3.081, 9.081], [4.145, 0.37, 4.81], [5.264, 10.215, 7.909], [7.051, 10.278, 4.668], [2.188, 9.659, 5.841], [1.489, 0.843, 10.563], [9.91, 3.564, 6.825], [10.83, 10.528, 8.098], [3.944, 6.323, 1.399], [9.553, 1.594, 3.797], [6.89, 8.598, 1.76], [0.616, 3.499, 1.488], [1.859, 8.432, 0.855]], "O": [[6.568, 9.583, 6.323], [9.265, 6.893, 10.728], [5.438, 1.858, 1.571], [0.036, 8.431, 1.43], [3.344, 5.089, 2.718], [4.43, 0.693, 6.847], [7.948, 3.77, 10.336], [1.586, 9.671, 7.566], [8.737, 5.03, 2.193], [8.039, 5.612, 4.626], [0.073, 10.643, 9.991], [10.468, 3.157, 2.956], [4.153, 5.758, 8.161], [8.137, 9.39, 0.545], [1.009, 3.393, 7.044], [2.057, 2.656, 2.286], [0.591, 5.309, 0.944], [2.617, 5.831, 5.37], [8.721, 10.792, 4.464], [4.919, 0.171, 9.601], [8.012, 1.964, 2.737], [5.922, 0.891, 4.645], [6.602, 8.971, 8.795], [3.639, 0.064, 2.896], [9.295, 2.887, 5.179], [6.054, 4.202, 2.483], [5.518, 9.592, 0.948], [2.437, 10.194, 0.48], [7.086, 1.368, 7.384], [1.832, 1.478, 8.737], [9.287, 9.545, 8.583], [6.169, 9.066, 3.565], [2.857, 7.803, 2.428], [4.125, 8.658, 8.031], [3.764, 3.611, 6.35], [0.802, 8.014, 9.926], [5.716, 6.983, 1.68], [7.748, 1.154, 10.394], [9.529, 8.504, 5.944], [2.146, 4.306, 9.237], [0.059, 0.377, 3.57], [6.513, 6.009, 9.599], [3.211, 1.797, 0.161], [1.03, 8.781, 4.767], [2.357, 0.634, 5.213], [2.84, 7.009, 10.846], [0.428, 2.415, 10.871], [8.194, 7.548, 2.577], [4.213, 4.687, 0.381], [3.925, 9.306, 5.164], [5.389, 6.247, 4.392], [6.216, 3.626, 5.354], [10.357, 5.17, 5.969], [10.464, 4.801, 9.223], [6.526, 7.026, 6.782], [9.908, 2.272, 8.264], [1.369, 6.572, 7.848], [0.024, 6.224, 3.472], [4.229, 2.785, 3.798], [5.281, 2.936, 8.722], [8.134, 4.178, 7.678], [10.75, 0.338, 6.406], [8.951, 6.863, 7.999]], "Sn": [[9.856, 8.936, 10.505], [5.489, 2.438, 6.799], [2.454, 4.943, 7.242], [5.442, 7.236, 8.476], [8.523, 5.49, 9.402], [9.906, 6.645, 1.779], [1.146, 5.952, 9.949], [9.733, 4.664, 4.102], [4.304, 0.237, 0.851], [6.956, 5.916, 2.954], [6.271, 2.519, 3.508], [3.88, 3.278, 1.728], [4.11, 4.704, 4.572], [7.96, 2.353, 8.853], [8.062, 8.531, 7.315]], "Zn": [[2.294, 8.24, 8.569], [3.773, 1.76, 9.114], [6.849, 10.347, 10.304], [5.037, 4.602, 9.581], [7.735, 2.502, 0.925], [10.512, 6.917, 6.726], [1.698, 7.047, 3.991], [1.467, 1.563, 6.653], [5.452, 7.955, 5.33], [4.196, 9.009, 3.079], [7.236, 5.223, 6.273], [1.806, 0.978, 3.231]]}}, "structure_relaxed_by_dft": {"cubic_cell_side_angstrom": 10.845, "positions_angstrom": {"Ga": [[10.335, 9.918, 4.939], [0.613, 3.07, 9.058], [4.122, 0.384, 4.764], [5.268, 10.196, 7.875], [7.03, 10.246, 4.677], [2.189, 9.63, 5.835], [1.481, 0.852, 10.548], [9.865, 3.544, 6.811], [10.785, 10.538, 8.083], [3.937, 6.31, 1.39], [9.535, 1.577, 3.786], [6.885, 8.587, 1.766], [0.619, 3.51, 1.493], [1.86, 8.415, 0.846]], "O": [[6.542, 9.57, 6.336], [9.224, 6.89, 10.712], [5.443, 1.851, 1.563], [0.04, 8.419, 1.439], [3.326, 5.07, 2.713], [4.392, 0.7, 6.831], [7.917, 3.766, 10.315], [1.572, 9.668, 7.558], [8.718, 5.003, 2.181], [8.011, 5.591, 4.622], [0.054, 10.633, 9.984], [10.472, 3.144, 2.982], [4.154, 5.727, 8.122], [8.127, 9.391, 0.571], [1.004, 3.389, 7.025], [2.062, 2.645, 2.277], [0.604, 5.32, 0.942], [2.617, 5.815, 5.358], [8.697, 10.758, 4.445], [4.913, 0.175, 9.573], [8.0, 1.963, 2.724], [5.911, 0.892, 4.642], [6.587, 8.934, 8.801], [3.634, 0.07, 2.864], [9.238, 2.868, 5.17], [6.034, 4.195, 2.486], [5.49, 9.553, 0.953], [2.44, 10.171, 0.464], [7.059, 1.317, 7.368], [1.815, 1.469, 8.709], [9.251, 9.526, 8.565], [6.156, 9.033, 3.567], [2.859, 7.773, 2.409], [4.11, 8.643, 7.982], [3.761, 3.593, 6.336], [0.785, 7.997, 9.9], [5.714, 6.963, 1.668], [7.736, 1.146, 10.376], [9.482, 8.473, 5.921], [2.148, 4.293, 9.217], [0.061, 0.346, 3.526], [6.492, 5.99, 9.583], [3.213, 1.811, 0.143], [1.025, 8.727, 4.774], [2.335, 0.629, 5.182], [2.858, 7.002, 10.776], [0.417, 2.419, 0.01], [8.188, 7.532, 2.592], [4.208, 4.676, 0.377], [3.919, 9.285, 5.135], [5.37, 6.228, 4.382], [6.213, 3.612, 5.338], [10.332, 5.156, 5.96], [10.432, 4.787, 9.212], [6.494, 7.01, 6.78], [9.867, 2.239, 8.251], [1.372, 6.562, 7.824], [0.033, 6.198, 3.467], [4.219, 2.76, 3.792], [5.313, 2.917, 8.691], [8.103, 4.159, 7.662], [10.704, 0.35, 6.371], [8.937, 6.837, 7.982]], "Sn": [[9.828, 8.93, 10.488], [5.482, 2.41, 6.762], [2.45, 4.925, 7.221], [5.408, 7.221, 8.481], [8.497, 5.479, 9.391], [9.884, 6.636, 1.784], [1.147, 5.94, 9.91], [9.706, 4.649, 4.102], [4.301, 0.244, 0.828], [6.942, 5.908, 2.95], [6.267, 2.51, 3.499], [3.879, 3.264, 1.714], [4.1, 4.684, 4.558], [7.913, 2.339, 8.831], [8.034, 8.496, 7.31]], "Zn": [[2.288, 8.238, 8.554], [3.759, 1.762, 9.061], [6.833, 10.319, 10.276], [5.035, 4.576, 9.555], [7.721, 2.513, 0.924], [10.499, 6.912, 6.695], [1.706, 7.015, 3.982], [1.454, 1.572, 6.603], [5.409, 7.93, 5.333], [4.202, 8.986, 3.041], [7.196, 5.219, 6.271], [1.795, 0.968, 3.2]]}}, "run_times": ["r²SCAN response to a field in our DFT code, 4 runs (97 to 104 atoms): 27 to 31 s each on one H100."]}